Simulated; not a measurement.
{"formula": "Zn2SeS", "space_group": "R3m", "property": "lattice thermal conductivity", "of": {"temperature_K": 600}, "method": {"name": "the phonons' Boltzmann equation with three-phonon, four-phonon and isotope scattering, and wave-like tunnelling between branches, on forces from r²SCAN", "program": "The DFT code, phono3py 4.13 and FourPhonon 1.3, with our own scripts for the force constants", "known_error": "In our test of r²SCAN near 300 K on 44 crystals that are bonded in three dimensions, it lay typically 13% above single crystals' measured values and 50% above polycrystals', and one in ten was off by a factor of 2."}, "notes": ["Se and S are ordered here on sites with like surroundings, over which a real sample may mix them at random. The conductivity is the ordered model's. Scattering by disorder is left out, so the disordered alloy's may be several times lower, above all where it mixes unlike masses.", "The conductivity is a mean over directions, for the perfect lattice as it is at 0 K, whether or not that survives to this temperature.", "The force constants were fitted to the forces in 150 randomly displaced supercells, with Born charges found by perturbation theory with r²SCAN.", "The strongest bonds set the cubic forces' share, which says little of a loosely held atom.", "The carriers' medians are weighted by the heat that each mode carries, and that of the free path needn't be the product of the other two. These medians follow whichever modes still carry the heat, so more scattering can raise them.", "Branches are counted from the lowest at each wavevector.", "The phonons' mesh has 3,249 wavevectors, and a listed mode's share of the heat is that of all its equivalent wavevectors together. The modes nearest Γ also stand for the longer waves that the mesh misses, so their shares, and those of the lowest frequencies, depend on the mesh. The four-phonon rates are sampled at random, so the lifetime and share of a mode that is scattered mostly that way can be far off.", "Tunnelling between branches is in the conductivity, and is left out of the shares of the heat and of the medians.", "The grains' walls are taken to scatter every phonon. The values by axis within one grain have the bulk crystal's tunnelling.", "An element's sites are numbered in the order in which the structure lists them.", "Wavevectors q are in the reciprocal axes of the conventional cell.", "The remaining notes are on the crystal's structure and ground state.", "The gap in r²SCAN is typically 20 to 30% too narrow, by our tests."], "structure": {"cell": {"a": 3.908, "c": 19.163}, "sites": [["Zn", "3a", 0, 0, 0], ["Zn", "3a", 0, 0, 0.4926], ["Se", "3a", 0, 0, 0.6207], ["S", "3a", 0, 0, 0.1216]], "relaxed_in": "r²SCAN", "starting_structure": "a calculated one from the Materials Project"}, "values": {"conductivity_W_per_m_K": 7.7, "conductivity_by_axis_W_per_m_K": {"a": 7.8, "b": 7.8, "c": 7.5}, "isotopically_pure_conductivity_W_per_m_K": 7.8, "conductivity_in_100_nm_grains_W_per_m_K": 4.0, "conductivity_by_axis_within_one_100_nm_grain_W_per_m_K": {"a": 4.2, "b": 4.2, "c": 3.7}, "frequency_below_which_heat_is_carried_in_100_nm_grains_cm-1": {"50%": 61, "90%": 114}, "percent_of_heat_by_the_lowest_three_branches_in_100_nm_grains": 74, "lattice_thermal_diffusivity_mm2_per_s": 4.0, "isochoric_heat_capacity_MJ_per_m3_K": 1.92, "heat_carriers": {"median_free_path_nm": 100, "median_speed_km_per_s": 2.6, "median_lifetime_ps": 35, "percent_of_heat_capacity_that_carries_half_the_heat": 0.69}, "frequency_below_which_heat_is_carried_cm-1": {"50%": 43, "90%": 92}, "percent_of_heat_by_frequency_cm-1": {"0 to 20": 12, "20 to 40": 35, "40 to 60": 23, "60 to 80": 15, "80 to 100": 6, "100 to 120": 3, "over 120": 5}, "percent_of_heat_by_branch": {"1": 32, "2": 31, "3": 22, "4": 5, "5": 9, "6": 1, "7 to 12": 0}, "modes_that_carry_the_most_heat": [{"branch": 2, "at": "q = (1/19, 0, 0)", "equivalent_wavevectors": 6, "frequency_cm-1": 14, "speed_km_per_s": 2.8, "lifetime_ps": 350, "percent_of_heat": 5.4}, {"branch": 3, "at": "q = (1/19, 0, 1/3)", "equivalent_wavevectors": 6, "frequency_cm-1": 36, "speed_km_per_s": 4.7, "lifetime_ps": 87, "percent_of_heat": 3.7}, {"branch": 3, "at": "q = (1/19, 0, 0)", "equivalent_wavevectors": 6, "frequency_cm-1": 27, "speed_km_per_s": 5.2, "lifetime_ps": 66, "percent_of_heat": 3.5}, {"branch": 3, "at": "q = (0, 1/19, 1/3)", "equivalent_wavevectors": 6, "frequency_cm-1": 39, "speed_km_per_s": 4.8, "lifetime_ps": 72, "percent_of_heat": 3.3}, {"branch": 1, "at": "q = (1/19, 0, 0)", "equivalent_wavevectors": 6, "frequency_cm-1": 13, "speed_km_per_s": 2.7, "lifetime_ps": 180, "percent_of_heat": 2.5}, {"branch": 3, "at": "q = (1/19, 1/19, 1/3)", "equivalent_wavevectors": 12, "frequency_cm-1": 51, "speed_km_per_s": 4.6, "lifetime_ps": 34, "percent_of_heat": 2.2}, {"branch": 3, "at": "q = (1/19, 1/19, 0)", "equivalent_wavevectors": 6, "frequency_cm-1": 44, "speed_km_per_s": 4.6, "lifetime_ps": 57, "percent_of_heat": 2.0}, {"branch": 1, "at": "q = (1/19, 0, 1/3)", "equivalent_wavevectors": 6, "frequency_cm-1": 21, "speed_km_per_s": 2.8, "lifetime_ps": 120, "percent_of_heat": 1.9}], "heat_capacity_weighted_anharmonic_linewidth_percent_of_frequency": 3.7, "cubic_forces_at_classical_thermal_displacements_percent_of_harmonic": 28, "four_phonon_percent_of_heat_carrying_phonons_scattering": 23, "tunnelling_percent_of_conductivity": 2}, "ground_state": {"method": "r²SCAN", "program": "dft", "energy_above_hull_meV_per_atom": 13, "magnetic_order": "none"}, "notes_on_the_results": {"notes": ["The conductivity would be 32% higher without four-phonon scattering, and 1% lower in the relaxation-time approximation.", "Our own correction for the longest sound waves, which phono3py's mesh samples poorly, gives 12% of the conductivity.", "Tunnelling isn't calculated again for the mean values without four-phonon scattering, with one isotope of each element and in grains, but is held at 0.14 W/(m K).", "By the fitted force constants, the lowest optical mode at Γ is 63 cm⁻¹, moving the atoms mostly perpendicular to c, with 66% of its kinetic energy on Zn (45% on Zn2 and 21% on Zn1), 19% on Se and 15% on S; and the lowest mode of the waves that double the cell, at q = (0, 0, 3/2), is 46 cm⁻¹, moving the atoms mostly perpendicular to c, with 50% of its kinetic energy on Zn (48% on Zn1) and 49% on Se.", "A separate calculation of its harmonic spectrum, by frozen waves, found no imaginary mode at its own wavevectors."]}, "run_times": {"this_property": ["Drawing of randomly displaced supercells: 1 s on 4 vCPUs (AMD EPYC).", "r²SCAN single point, 18 runs: from 10 s (32 atoms, 18 k-points) to 21 s (32 atoms, 24 k-points) on 16 vCPUs (AMD EPYC), summing to 4.0 min.", "r²SCAN single point, 136 runs: from 9 s (16 atoms, 20 k-points) to 43 s (32 atoms, 12 k-points) on 4 vCPUs, summing to 50 min.", "r²SCAN DFPT permittivity and Born charges with their ground state (4 atoms, 196 k-points, further k-points of its own for the field's response): 28 s on 4 vCPUs (AMD EPYC).", "phono3py and FourPhonon, phonon Boltzmann transport with three-phonon scattering and randomly sampled four-phonon processes, after a fit of force constants to given forces (4 atoms, 3,249 three-phonon q-points): 2.3 min on 16 vCPUs (Intel Xeon).", "Together these used 5.1 vCPU-hours."]}}